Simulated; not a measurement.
{"series": "Permittivity and gap: anatase TiO₂ with n times 4 interstitial H and 1 Ti vacancy, in the lowest arrangement found, stress-free", "what_changes": "the share", "about": "These values are gathered from the members' own records, and the series may have further members that aren't given here. A pair of members is compared in the methods that have both. The methods disagree on it if two put it in opposite orders, each by more than any stated margin, and it's otherwise too close to tell if one is within that margin. Signs are counted likewise. A percentage is null where the mean size is within the margin. Agreement between methods doesn't show that they're right.", "quantities": [{"quantity": "1000 over the mean static permittivity", "methods_and_checks": [{"for": ["n = 0"], "about": "DFT in VASP at 0 K, in small ordered cells, from structures that the learned potential PET-MAD proposed. Each functional has its own relaxations. A ferroelectric cell's permittivity is that of one frozen domain. So a dopant or strain that makes it more polar can lower it here, and yet raise it at room temperature, by bringing the Curie point nearer. No such permittivity has a check against measurements. Of the checks against measurements that bear on such cells, r²SCAN+rVV10 passed 1 and missed 2, as the members' records say."}, {"for": ["n = 1 in 16 formula units, Ti₁₅H₄O₃₂", "n = 1 in 8 formula units, Ti₇H₄O₁₆"], "about": "DFT in VASP at 0 K, in small ordered cells, from structures that the learned potential PET-MAD proposed. Each functional has its own relaxations. A ferroelectric cell's permittivity is that of one frozen domain. So a dopant or strain that makes it more polar can lower it here, and yet raise it at room temperature, by bringing the Curie point nearer. No such permittivity has a check against measurements. Of the checks against measurements that bear on such cells, r²SCAN+rVV10 passed 1 and missed 3, as the members' records say. It missed the check of changes with doping and alloying. A doped cell is one arrangement in one shape of cell, either of which can decide the sign of a change."}], "members": [{"member": "n = 0", "r²SCAN+rVV10": 21.0, "PBEsol": 19.3, "LDA": 22.4}, {"member": "n = 1 in 16 formula units, Ti₁₅H₄O₃₂", "r²SCAN+rVV10": 20.7, "PBEsol": 19.1, "LDA": 23.4}, {"member": "n = 1 in 8 formula units, Ti₇H₄O₁₆", "note": "By formal charges, its ions' shifts give a polarisation in µC/cm² of 4.5 in r²SCAN+rVV10, 4.4 in PBEsol and 5.1 in the LDA.", "r²SCAN+rVV10": 27.7, "PBEsol": 26.2, "LDA": 30.2}], "agreement": {"margin": 0.4, "all methods": {"on_each_member's_sign": {"agree": 3, "disagree": 0}, "on_each_pair's_order": {"agree": 2, "disagree": 0, "too_close_to_tell": 1}}, "PBEsol against r²SCAN+rVV10": {"on_each_member's_sign": {"agree": 3, "disagree": 0}, "on_each_pair's_order": {"agree": 2, "disagree": 0, "too_close_to_tell": 1}, "mean_difference": -1.6, "mean_absolute_difference_as_percent_of_the_mean_size": 6.9, "mean_absolute_difference_in_changes_between_members_as_percent_of_their_mean_size": 2.9}, "LDA against r²SCAN+rVV10": {"on_each_member's_sign": {"agree": 3, "disagree": 0}, "on_each_pair's_order": {"agree": 2, "disagree": 0, "too_close_to_tell": 1}, "mean_difference": 2.2, "mean_absolute_difference_as_percent_of_the_mean_size": 9.5, "mean_absolute_difference_in_changes_between_members_as_percent_of_their_mean_size": 18.6}}}, {"quantity": "the permittivity between fields of ±1 MV/cm along the most polarisable axis", "methods_and_checks": [{"for": ["n = 0"], "about": "DFT in VASP at 0 K, in small ordered cells, from structures that the learned potential PET-MAD proposed. Each functional has its own relaxations. Of the checks against measurements that bear on such cells, r²SCAN+rVV10 passed none and missed 1, as the members' records say."}, {"for": ["n = 1 in 16 formula units, Ti₁₅H₄O₃₂", "n = 1 in 8 formula units, Ti₇H₄O₁₆"], "about": "DFT in VASP at 0 K, in small ordered cells, from structures that the learned potential PET-MAD proposed. Each functional has its own relaxations. Of the checks against measurements that bear on such cells, r²SCAN+rVV10 passed none and missed 1, as the members' records say. A doped cell is one arrangement in one shape of cell, either of which can decide the sign of a change."}], "members": [{"member": "n = 0", "r²SCAN+rVV10": 57.3, "PBEsol": 62.6, "LDA": 53.1}, {"member": "n = 1 in 16 formula units, Ti₁₅H₄O₃₂", "r²SCAN+rVV10": 59.5, "PBEsol": 63.3, "LDA": 51.6}, {"member": "n = 1 in 8 formula units, Ti₇H₄O₁₆", "r²SCAN+rVV10": 44.6, "PBEsol": 48.2, "LDA": 41.3}], "agreement": {"margin": 1.6, "all methods": {"on_each_member's_sign": {"agree": 3, "disagree": 0}, "on_each_pair's_order": {"agree": 2, "disagree": 0, "too_close_to_tell": 1}}, "PBEsol against r²SCAN+rVV10": {"on_each_member's_sign": {"agree": 3, "disagree": 0}, "on_each_pair's_order": {"agree": 2, "disagree": 0, "too_close_to_tell": 1}, "mean_difference": 4.23, "mean_absolute_difference_as_percent_of_the_mean_size": 7.9, "mean_absolute_difference_in_changes_between_members_as_percent_of_their_mean_size": 11.4}, "LDA against r²SCAN+rVV10": {"on_each_member's_sign": {"agree": 3, "disagree": 0}, "on_each_pair's_order": {"agree": 2, "disagree": 0, "too_close_to_tell": 1}, "mean_difference": -5.13, "mean_absolute_difference_as_percent_of_the_mean_size": 9.5, "mean_absolute_difference_in_changes_between_members_as_percent_of_their_mean_size": 30.9}}}, {"quantity": "the gap, in eV", "methods_and_checks": [{"for": ["n = 0"], "about": "DFT in VASP at 0 K, in small ordered cells, from structures that the learned potential PET-MAD proposed. Each functional has its own relaxations, but for the hybrids and any G₀W₀, which are on the r²SCAN+rVV10 structures. Of the checks against measurements that bear on such cells, HSE06 passed 1 and missed none, as the members' records say."}, {"for": ["n = 1 in 16 formula units, Ti₁₅H₄O₃₂", "n = 1 in 8 formula units, Ti₇H₄O₁₆"], "about": "DFT in VASP at 0 K, in small ordered cells, from structures that the learned potential PET-MAD proposed. Each functional has its own relaxations, but for the hybrids and any G₀W₀, which are on the r²SCAN+rVV10 structures. Of the checks against measurements that bear on such cells, HSE06 passed 1 and missed none, as the members' records say. A doped cell is one arrangement in one shape of cell, either of which can decide the sign of a change."}], "members": [{"member": "n = 0", "r²SCAN+rVV10": 2.55, "PBEsol": 2.14, "LDA": 2.11, "HSE06": 3.69, "dielectric-dependent hybrid": 3.5, "G₀W₀": 3.91}, {"member": "n = 1 in 16 formula units, Ti₁₅H₄O₃₂", "r²SCAN+rVV10": 2.49, "PBEsol": 2.11, "LDA": 2.08, "HSE06": 3.63, "dielectric-dependent hybrid": 3.52}, {"member": "n = 1 in 8 formula units, Ti₇H₄O₁₆", "r²SCAN+rVV10": 2.56, "PBEsol": 2.18, "LDA": 2.18, "HSE06": 3.71, "dielectric-dependent hybrid": 3.73}], "agreement": {"margin": 0.02, "all methods": {"on_each_member's_sign": {"agree": 3, "disagree": 0}, "on_each_pair's_order": {"agree": 1, "disagree": 0, "too_close_to_tell": 2}}, "PBEsol against r²SCAN+rVV10": {"on_each_member's_sign": {"agree": 3, "disagree": 0}, "on_each_pair's_order": {"agree": 2, "disagree": 0, "too_close_to_tell": 1}, "mean_difference": -0.39, "mean_absolute_difference_as_percent_of_the_mean_size": 15.4, "mean_absolute_difference_in_changes_between_members_as_percent_of_their_mean_size": 42.9}, "LDA against r²SCAN+rVV10": {"on_each_member's_sign": {"agree": 3, "disagree": 0}, "on_each_pair's_order": {"agree": 2, "disagree": 0, "too_close_to_tell": 1}, "mean_difference": -0.41, "mean_absolute_difference_as_percent_of_the_mean_size": 16.2, "mean_absolute_difference_in_changes_between_members_as_percent_of_their_mean_size": 85.7}, "HSE06 against r²SCAN+rVV10": {"on_each_member's_sign": {"agree": 3, "disagree": 0}, "on_each_pair's_order": {"agree": 2, "disagree": 0, "too_close_to_tell": 1}, "mean_difference": 1.14, "mean_absolute_difference_as_percent_of_the_mean_size": 45.1, "mean_absolute_difference_in_changes_between_members_as_percent_of_their_mean_size": 14.3}, "dielectric-dependent hybrid against r²SCAN+rVV10": {"on_each_member's_sign": {"agree": 3, "disagree": 0}, "on_each_pair's_order": {"agree": 1, "disagree": 0, "too_close_to_tell": 2}, "mean_difference": 1.05, "mean_absolute_difference_as_percent_of_the_mean_size": 41.4, "mean_absolute_difference_in_changes_between_members_as_percent_of_their_mean_size": 314.3}}}]}